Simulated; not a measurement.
{"formula": "MnWO4", "space_group": "P2/c", "property": "the electronic and static permittivities, Born charges and optical vibrations at Γ", "method": {"name": "the dielectric response, starting from the crystal as relaxed in r²SCAN+rVV10", "program": "our DFT code", "run_in": "r²SCAN+rVV10, with HSE06's ε∞", "as_run": ["Our DFT code calculated the vibrations at Γ and the Born charges in r²SCAN+rVV10, from the forces and the Berry phases with atoms moved, for the relaxed crystal, in its magnetic order. Perturbation theory here doesn't take that functional with spin, so the electronic permittivity is HSE06's, on the same structure. In our tests HSE06's electronic permittivity was 5% below the measured one in MnO, and 7 to 25% below PBEsol+U's in four oxides."], "by_quantity": ["birefringence: HSE06, on the structure from r²SCAN+rVV10, of the electrons alone, at long wavelengths; in size", "electronic permittivity: HSE06, on the structure from r²SCAN+rVV10", "refractive index: HSE06, on the structure from r²SCAN+rVV10, of the electrons alone, at long wavelengths"], "in_general": "Perturbation theory gives the electronic permittivity and, except in most magnets, the Born charges. Where it can't take the ground state's functional, another stands in. Harmonic vibrations give the ions' part. Against measurements, r²SCAN's electronic permittivity was typically 5% off (HSE06's 2%), at worst 31% high or 66% low, and the top frequency 3%. Across 120 crystals, r²SCAN's static permittivity was typically 4% off below 20, and 21% above. Our DFT code gives the electrons' response and force constants. A repeat uses VASP. Our own scripts take slopes where runs give only forces or Berry phases, impose symmetry and sum rules, find the modes, and apply Gonze and Lee's formulas."}, "notes": ["Our DFT code calculated the vibrations at Γ and the Born charges in r²SCAN+rVV10, from the forces and the Berry phases with atoms moved, for the relaxed crystal, in its magnetic order. Perturbation theory here doesn't take that functional with spin, so the electronic permittivity is HSE06's, on the same structure. In our tests HSE06's electronic permittivity was 5% below the measured one in MnO, and 7 to 25% below PBEsol+U's in four oxides."], "structure": {"cell": {"a": 4.756, "b": 5.717, "c": 4.97, "beta": 91.02}, "sites": [["Mn", "2e", 0, 0.1796, 0.25], ["W", "2f", 0.5, 0.6807, 0.25], ["O", "4g", 0.2454, 0.1235, 0.6017], ["O", "4g", 0.2856, 0.3958, 0.0592]], "relaxed_in": "r²SCAN+rVV10", "starting_structure": "a measured one from the Crystallography Open Database"}, "values": {"electronic_permittivity": "5.01 (in HSE06, on the structure from r²SCAN+rVV10)", "static_permittivity": 15.2, "refractive_index": "2.238 (in HSE06, on the structure from r²SCAN+rVV10)", "birefringence": "0.158 (in HSE06, on the structure from r²SCAN+rVV10)", "lowest_optical_vibration_at_Γ_in_cm⁻¹": "95 (in r²SCAN+rVV10)", "highest_vibration_at_Γ_without_the_longitudinal_shift_in_cm⁻¹": "842 (in r²SCAN+rVV10)", "highest_vibration_at_Γ_with_the_longitudinal_shift_in_cm⁻¹": 880}, "notes_on_the_results": {"notes": ["Electronic permittivity ε∞, with the ions held: 4.67 along b, and from 4.97 to 5.38 in the plane of a and c, with a mean of 5.01. Well below the gap and above the vibrations, the mean gives a refractive index of 2.238, and the birefringence is 0.158.", "Born charges in e, as means over directions: Mn +2.72 (principal values +2.48, +2.53 and +3.15), W +6.35 (principal values +5.56, +5.90 and +7.59), O1 −2.09 (principal values −3.89, −1.41 and −0.98), O2 −2.44 (principal values −3.93, −2.39 and −1.00).", "Static permittivity, with the ions free and the cell held: 12.3 along b, and from 14.1 to 19.2 in the plane of a and c, with a mean of 15.2. Of the 10.2 that the ions add to the mean, 1.82 comes from the vibration at 272 cm⁻¹ (kinetic energy 73% O and 17% W), 1.27 from that at 545 cm⁻¹ (90% O and 10% W) and 1.24 from that at 242 cm⁻¹ (83% O and 14% W). The lowest vibration that adds 0.1 or more is at 156 cm⁻¹ (48% O and 43% Mn), and adds 0.66. The polar vibrations' mean frequency, weighted by what each adds and taken over inverse squares, is 262 cm⁻¹.", "Optical vibrations at Γ, without the longitudinal shift, run from 95 to 842 cm⁻¹, and number 33. The lowest one's kinetic energy is 83% W, and the highest one's 96% O. With the field that a long polar wave brings, the highest frequency in any direction is 880 cm⁻¹, and that vibration's kinetic energy is 89% O and 11% W.", "For comparison, the crystal was relaxed again and calculated wholly in PBEsol, with a U of 3.9 eV on Mn and 6.2 eV on W, without dispersion forces. Its volume there is 3.2% larger. That gives a mean electronic permittivity of 5.24 and a static one of 16.2, with the lowest vibration at 91 cm⁻¹."]}, "run_times": {"this_calculation": ["Our DFT code, r²SCAN+rVV10 finite-difference Γ-point phonons with their ground state (24 atoms, 75 k-points, spin-polarised): 50 min on 16 vCPUs (AMD EPYC).", "Our DFT code, r²SCAN+rVV10 single point with Berry-phase polarisation, 19 runs (24 atoms, 90 k-points, spin-polarised): 53 s to 3.9 min each on 16 vCPUs, summing to 42 min.", "Our DFT code, HSE06 single point (24 atoms, 18 k-points, spin-polarised): 1.7 min on 16 vCPUs (AMD EPYC).", "Our DFT code, HSE06 DFPT permittivity and Born charges with their ground state (24 atoms, 18 k-points, spin-polarised): 10 min on 32 vCPUs (AMD EPYC).", "Our DFT code, PBEsol+U single point (24 atoms, 36 k-points, spin-polarised): 39 s on 4 vCPUs (Intel Xeon).", "Our DFT code, PBEsol+U single point (24 atoms, 144 k-points, spin-polarised): 66 s on 16 vCPUs (Intel Xeon).", "Our DFT code, PBEsol+U relaxation (24 atoms, 36 k-points, spin-polarised, 6 steps): 32 s on 16 vCPUs (AMD EPYC).", "Our DFT code, PBEsol+U single point with band energies, 3 runs (24 atoms, 144 k-points, spin-polarised): from 34 s (bands at 35 k-points) to 66 s (bands at 20 k-points) on 16 vCPUs (Intel Xeon), summing to 2.4 min.", "Our DFT code, PBEsol+U DFPT Γ-point phonons, permittivity and Born charges with their ground state (24 atoms, 75 k-points, 144-point k-mesh for the field's response in a reduced basis, spin-polarised): 44 min on 16 vCPUs (Intel Xeon).", "Together these used 43 vCPU-hours."]}}